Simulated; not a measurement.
{"formula": "Hf4Ru3Pd", "space_group": "Pmmm", "property": "Bader charges", "method": {"name": "r²SCAN, with Bader's analysis of the density", "program": "our DFT code", "known_error": "In our tests on over 100 crystals, our DFT code's and VASP's mean charges of an element differed by 0.01 e in the median, and by about 0.3 e at most, in perchlorates, where our DFT code's match a calculation with all the electrons."}, "notes": ["A Bader charge is not an oxidation state: in a salt it's usually smaller, and in an alloy it also counts how the atoms share the space.", "Our own script averages the atoms' charges, and gives any maximum of the density on a bond between two like atoms of a non-metal or metalloid to those atoms.", "Electrons between the atoms, as in an electride, count as an atom's unless the density has a maximum there.", "The values leave out spin–orbit coupling."], "values": {"mean_charges_e": {"Hf": 1.56, "Ru": -1.61, "Pd": -1.42}, "mean_basin_volumes_Å3": {"Hf": 13.2, "Ru": 21.3, "Pd": 20.5}}, "structure": {"cell": {"a": 3.227, "b": 4.617, "c": 9.209}, "sites": [["Hf", "1a", 0, 0, 0], ["Hf", "1c", 0, 0, 0.5], ["Hf", "2r", 0, 0.5, 0.2444], ["Ru", "1f", 0.5, 0.5, 0], ["Ru", "2s", 0.5, 0, 0.2491], ["Pd", "1h", 0.5, 0.5, 0.5]], "relaxed_in": "r²SCAN", "starting_structure": "a calculated one from the Alexandria database"}, "ground_state": {"method": "r²SCAN", "program": "our DFT code", "energy_above_hull_meV_per_atom": 57, "magnetic_order": "none"}, "run_times": {"this_property": ["Our DFT code, r²SCAN single point with Bader charges (8 atoms, 616 k-points): 55 s on 4 vCPUs (Intel Xeon)."]}}